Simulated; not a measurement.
{"formula": "Hf2ZrCu4Ge4", "space_group": "Immm", "property": "plasma frequency and Fermi velocity", "method": {"name": "r²SCAN", "program": "The DFT code and BoltzTraP2 26.3.1", "known_error": "In our tests on 28 metals, its plasma frequencies missed the measured ones by 13% in the median and were mostly too high, most of all in the magnets Fe and FeSn, at 1.7 and 2.6 times the measured."}, "notes": ["BoltzTraP2 interpolated the bands from 1483 irreducible k-points. The sums over the Fermi surface are at 300 K, without spin–orbit coupling. The plasma frequency is Drude's, unscreened. All electrons are taken to have one mean free path λ, which isn't calculated. Correlations that make electrons heavier are left out."], "structure": {"cell": {"a": 3.965, "b": 6.512, "c": 13.2}, "sites": [["Hf", "4i", 0, 0, 0.3763], ["Zr", "2b", 0, 0.5, 0.5], ["Cu", "8l", 0, 0.1932, 0.1714], ["Ge", "4g", 0, 0.3015, 0], ["Ge", "4j", 0.5, 0, 0.2169]], "relaxed_in": "r²SCAN", "starting_structure": "a calculated one from the Open Quantum Materials Database"}, "values": {"plasma_frequency_eV": 3.6, "rms_fermi_velocity_1e5_m_per_s": 4.41, "resistivity_times_mean_free_path_1e-16_ohm_m2": 18.2, "lowest_plasma_frequency_eV": 3.32, "highest_plasma_frequency_eV": 4.01, "resistivity_times_mean_free_path_along_best_axis_1e-16_ohm_m2": 14.8, "resistivity_times_mean_free_path_along_worst_axis_1e-16_ohm_m2": 21.9}, "ground_state": {"method": "r²SCAN", "program": "dft", "energy_above_hull_meV_per_atom": 36, "magnetic_order": "none"}, "notes_on_the_results": {"notes": ["The plasma frequency is 4.01 eV along b, 3.44 along a and 3.32 along c, with a root mean square of 3.60. On their own k-mesh, these sums have 0.40 states per eV and atom at the Fermi level.", "The resistivity times λ is 14.8 × 10⁻¹⁶ Ω m² along b, 19.5 along c and 21.9 along a, with a harmonic mean of 18.2."]}, "run_times": {"this_property": ["r²SCAN single point with band energies, 8 runs (11 atoms, 240 k-points): from 6 s (bands at 77 k-points) to 55 s (bands at 320 k-points) on 16 vCPUs, summing to 3.3 min.", "BoltzTraP2, band interpolation and Boltzmann transport, 4 runs (11 atoms, 5 bands): from 4 s (77 irreducible k-points) to 17 s (1,483 irreducible k-points) on 4 vCPUs (AMD EPYC), summing to 32 s.", "Together these used 55 vCPU-minutes."]}}